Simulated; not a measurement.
{"formula": "LaCuO2", "space_group": "R-3m", "property": "point defect", "of": {"defect": "interstitial Cu"}, "method": {"name": "r²SCAN supercell at one k-point, searched from several starting structures in PBEsol, relaxed in VASP, given its energies by single points in our DFT code, corrected for its size, and set against HSE06's band edges", "program": "VASP 6.6.1 for the supercells' structures, with our DFT code for their energies, our DFT code for the band edges and the permittivity, and pydefect 0.10.1 for the correction", "known_error": "This sort of defect wasn't checked systematically, but donors' levels deeper than 0.1 eV were 0.4 eV from measured ones on average, and anion vacancies' 0.6 eV; formation energies were 0.5 eV off for Schottky and Frenkel pairs, nearly all in halides, and a like calculation of neutral oxygen vacancies was 0.8 eV off. All those tests but the oxygen vacancies' had VASP's energies for the supercells, and not our DFT code's. The cells weren't relaxed again in our DFT code, which would usually change the energies only slightly. A capture's relaxation and emission peak are more sensitive to that."}, "notes": ["Charges from +3 to −3 were calculated, in a supercell of 48 atoms whose images lie 9.8 Å apart. There, at one mean-value k-point, away from Γ, VASP relaxed 14 defect structures with PBEsol, and then, with r²SCAN, the best at each charge that the defect held. A relaxation stops, often at its first step in the second functional, once it is predicted to gain under 4 meV more in the first or 8 meV in the second, and that gain is counted. One that runs out of steps may have up to 50 meV left. The size correction (after Kumagai and Oba) uses a static permittivity of 8.3 to 14.2 by axis.", "A charge more negative than −1 would be unusual for this defect, and isn't counted. Its last electrons may be trapped on the host's atoms beside it. Whether a charge more negative than −1 is stable isn't known, since that turns on an energy that this method can't give.", "The remaining notes are on the crystal's structure and ground state.", "r²SCAN binds monovalent Cu in oxides too weakly against divalent Cu and the metal, by about 0.1 eV for each Cu atom in our test against measurement. So it makes Cu₂O unstable against CuO and Cu, though the real one is stable.", "r²SCAN puts Cu's and Ag's filled d levels too high, so such a compound's gap is typically 0.8 to 1.5 eV too narrow, and can close."], "caution": "Some of these results are doubtful; see the notes after them.", "structure": {"cell": {"a": 3.853, "c": 16.889}, "sites": [["La", "3a", 0, 0, 0], ["Cu", "3b", 0, 0, 0.5], ["O", "6c", 0, 0, 0.3937]], "relaxed_in": "r²SCAN", "starting_structure": "a measured one from the Crystallography Open Database"}, "values": {"host_band_gap_eV": 3.87, "stable_charges": [1, 0, -1], "further_charges_may_be_stable": true, "transition_levels": [{"charges": "+1/0", "above_valence_band_eV": 2.73, "below_conduction_band_eV": 1.14}, {"charges": "0/-1", "above_valence_band_eV": 2.82, "below_conduction_band_eV": 1.05}], "formation_energy_with_fermi_level_at_valence_band_top_eV": {"+1": -0.53, "0": 2.21, "-1": 5.03}, "formation_energy_with_fermi_level_in_mid_gap_eV": 1.41, "growth_for_these_energies": {"favours_the_defect": "most", "chemical_potentials_from_elements_at_0_K_eV": {"Cu": 0.0}, "in_equilibrium_with": ["the phases into which the crystal would decompose, in its place", "elemental Cu"]}, "unpaired_electrons": {"+1": 0, "0": 1, "-1": 0}, "capture_of_a_carrier": {"charge_before": 0, "captures": "hole", "zero_phonon_line_eV": 2.73, "relaxation_energy_eV": 0.77, "mean_phonon_energy_meV": null, "huang_rhys_factor": null, "classical_barrier_to_nonradiative_capture_eV": null, "emission_peak_if_radiative_eV": 1.96, "emission_width_at_300_K_eV": 0.5}}, "ground_state": {"method": "r²SCAN", "program": "our DFT code", "energy_above_hull_meV_per_atom": 19, "magnetic_order": "none"}, "notes_on_the_results": {"notes": ["Aligned by the mean electrostatic potential, HSE06's valence-band top lies 0.89 eV below r²SCAN's, and its conduction-band bottom 0.22 eV above r²SCAN's, whose gap is 2.75 eV with the supercell's settings. Unless it is said below, a deep level stays put while those edges move, so its depth changes by that edge's shift.", "The formation energies and levels are from single points in our DFT code with r²SCAN, at the same k-point, on the structures that VASP relaxed: the perfect cell's and the defect's at charges of +1, 0, −1, −2 and −3. The elements' energies are our DFT code's too, as the chemical potentials are. The structures, the spins, the orbitals that decide which states count and the relaxation that follows a capture are VASP's. So are r²SCAN's own gap and band edges above, and the energy by which the perfect crystal traps a carrier, which therefore compares only roughly with the energies here.", "At a charge of +1, it has 3 O at 2.14 to 2.20 Å and 3 Cu at 2.43 Å. At a charge of 0, with one unpaired electron and 62% of the atoms' spin on four Cu, it has 3 Cu at 2.36 Å, 3 O at 2.61 to 2.69 Å and 4 La at 3.11 to 3.29 Å. At a charge of −1, it has 3 Cu at 2.39 Å, 3 O at 2.80 to 2.89 Å and 4 La at 2.95 to 3.28 Å. At a charge of −3, it has 3 Cu at 2.31 to 2.35 Å, 1 O at 2.38 Å and 3 La at 3.03 to 3.08 Å, and 3 Cu atoms have moved 0.8 Å off their sites.", "These energies put the crystal 19 meV per atom above its competing phases of other formulas, which is within the functional's error, so it is taken as level with them, which narrows the chemical potentials' range or fixes them.", "At a charge of 0 the defect can capture a hole from the valence-band top, which frees 2.73 eV. The atoms then move, and give 0.77 eV to phonons, so the emission peaks at 1.96 eV. Of that relaxation, 0.27 eV is the correction for the cell's size, mostly for the ions' polarisation beyond it. The motion and its forces are only those within the cell. By the forces that set off that motion, the phonons' mean energy is 35 meV, and so the Huang–Rhys factor is 22. That makes the band 0.39 eV wide at half its height in the cold, and 0.50 eV at 300 K. The two states' parabolas cross 1.2 eV up, which is the classical barrier to capture without light. Any error in HSE06's gap passes into these energies. The atoms' path between the two charges isn't known, so the phonons' energy, the Huang–Rhys factor and the barrier can't be trusted. The hole is taken from its band's edge, though by this method it first traps itself in this crystal, by 0.42 eV, which would lower the zero-phonon line by as much. In our tests in GaN, this method's emission peaks were 0.15 to 0.9 eV too low.", "Where Cu has a partly filled d or f shell, its levels are less sure, since r²SCAN misplaces such a shell. Much of the conduction-band bottom lies on La, whose 4f levels r²SCAN misplaces, so the defect's levels are less sure than usual.", "These numbers aren't settled, and are only for information. With the Fermi level at the valence-band top, the formation energy came out at 9.03 eV at a charge of −2 and 12.45 eV at −3. Counted from the valence-band top, the runs put the level (−1/−3) at 3.71 eV.", "O₂ is taken as no richer than at 1000 K and 1 bar, and all else is at 0 K. With the Fermi level less than 0.53 eV above the valence-band top its energy is below zero, so it would form until it had pushed the Fermi level back.", "The charge 0 is stable by only 0.04 eV, which is within this method's error, so it may not be stable at all. Each charge's spin was chosen in PBEsol, at a k-point that splits degenerate levels, so a higher one may be the true one. Only its likeliest places were calculated, so a lower one may have been missed. Only the nearest neighbours are listed, so longer bonds may be left out. HSE06 often makes so wide a gap too narrow, by a few tenths of an eV or, in the widest, by over 2 eV, so levels may lie further from one edge or both than is given, and one just inside the true gap may be missed. The edges' error also passes into the formation energies of charged states, and of those with a shallow or localised carrier."]}, "run_times": {"this_property": ["Our DFT code, r²SCAN single point, 7 runs: from 6 s (4 atoms, 196 k-points) to 45 s (48 atoms, 1 k-point) on 4 vCPUs, summing to 3.2 min.", "Our DFT code, HSE06 single point with band energies (4 atoms, 196 k-points, bands at 1 k-point): 17 s on 16 vCPUs (AMD EPYC).", "Our DFT code, r²SCAN single point with band energies (4 atoms, 256 k-points, bands at 4 k-points): 6 s on 4 vCPUs (AMD EPYC).", "Our DFT code, r²SCAN DFPT Γ-point phonons, permittivity and Born charges with their ground state (4 atoms, 196 k-points, further k-points of its own for the field's response): 22 s on 4 vCPUs (AMD EPYC).", "pydefect, finite-size charge corrections, 18 runs: 2 to 3 s each on 4 vCPUs (AMD EPYC), summing to 43 s.", "Its runs, timed or not, include those on the perfect crystal, and any on an element, but not those behind its hull of competing phases."]}}